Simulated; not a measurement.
{"formula": "La2Co4AlGe3", "space_group": "P-4m2", "property": "orbital make-up of the electronic states", "method": {"name": "r²SCAN, with Löwdin's projections of the states", "program": "our DFT code", "known_error": "In our tests on 61 crystals, our DFT code and VASP agreed within 0.05 eV on a centre and 1 point on a share nine times in ten, but another choice of orbitals often changes a share by 10 to 60% of itself, and typically moves a centre by 0.1 eV, or by 0.3 for an early metal's d and 0.7 for a metal's p."}, "notes": ["Our DFT code projects the states on free atoms' orbitals, made orthogonal by Löwdin's method, and our own script averages over energy, so counts and shares are approximate.", "A shell's centre is the mean energy of the middle 80% of its filled states, over all its element's atoms, and its marks are the means around their 10% and 90% points. Its count includes its share of the bonds, so a formally empty shell has one too.", "Energies are from the Fermi level, and states are counted down to −12 eV, or −17 for La 5d, Al 3p, Ge 4s and Ge 4p. A shell may have gaps between its marks, so its centre is a mean and needn't be a level. Weight in a distant band can pull a mark far out, and the centre too.", "Densities of states are of both spins, and are converged to about 5%, except beside narrow peaks and in dips. Those at the Fermi level are averaged over about 0.1 eV, so beside a steep edge they take in its tail.", "The rest of the states lies in shells that aren't named, such as most elements' outer s, or in no orbital, as between the atoms. Most metals' empty p shells aren't projected on, so their neighbours' counts and shares take in part of that weight.", "The d shell of La is wide enough to take in part of the neighbours' states, so its weight in the filled states and at the Fermi level can be too high.", "The f shell of La is empty in the free atom, so its count is mixed in from other states, and its weight in the filled states and at the Fermi level depends much on the projection.", "The remaining notes are on the crystal's structure and ground state.", "r²SCAN puts the magnetic metals Cr, Fe and Co too low in energy beside many of their compounds, so one that has been made can seem unstable, most of all where that element is among its competing phases.", "r²SCAN can give a metal moments that are too large, or that the real one lacks, and can choose the wrong order."], "caution": "The crystal's structure or ground state is in some doubt; see the notes after the results.", "structure": {"cell": {"a": 4.131, "c": 10.119}, "sites": [["La", "2g", 0, 0.5, 0.2514], ["Co", "1a", 0, 0, 0], ["Co", "1b", 0.5, 0.5, 0], ["Co", "2g", 0, 0.5, 0.6304], ["Al", "1c", 0.5, 0.5, 0.5], ["Ge", "1d", 0, 0, 0.5], ["Ge", "2g", 0, 0.5, 0.8742]], "relaxed_in": "r²SCAN", "starting_structure": "a guess, made by putting other elements into a known structure and scaling its cell"}, "values": {"filled_shells": {"La 5d": {"electrons_per_atom": 2.3, "centre_eV": -2.63, "lower_mark_eV": -7.7, "upper_mark_eV": -0.4}, "La 4f": {"electrons_per_atom": 0.2, "centre_eV": -1.61, "lower_mark_eV": -4.6, "upper_mark_eV": -0.3}, "Co 3d": {"electrons_per_atom": 7.9, "centre_eV": -1.85, "lower_mark_eV": -3.5, "upper_mark_eV": -0.6}, "Al 3p": {"electrons_per_atom": 2.1, "centre_eV": -3.37, "lower_mark_eV": -10.4, "upper_mark_eV": -0.5}, "Ge 4s": {"electrons_per_atom": 1.4, "centre_eV": -8.93, "lower_mark_eV": -10.0, "upper_mark_eV": -5.0}, "Ge 4p": {"electrons_per_atom": 3.1, "centre_eV": -3.09, "lower_mark_eV": -5.9, "upper_mark_eV": -0.9}}, "states_at_the_fermi_level_per_eV_per_atom": 0.66, "mean_states_per_eV_per_atom_in_ranges_from_the_fermi_level": {"−1.5 to 0 eV": 1.2, "−0.3 to 0 eV": 0.68, "0 to 0.3 eV": 0.7, "0 to 1.5 eV": 0.59}, "shares_at_the_fermi_level_percent": {"Co 3d": 49, "La 5d": 19, "Ge 4p": 13, "Al 3p": 7, "La 4f": 3, "Ge 4s": 1, "the rest": 7}, "states_at_the_fermi_level_per_eV_per_atom_of_its_element": {"La 5d": 0.63, "La 4f": 0.093, "Co 3d": 0.82, "Al 3p": 0.46, "Ge 4s": 0.028, "Ge 4p": 0.29}}, "ground_state": {"method": "r²SCAN", "program": "our DFT code", "energy_above_hull_meV_per_atom": 131, "magnetic_order": "antiferromagnetic"}, "notes_on_the_results": {"notes": ["Within 1.5 eV of the Fermi level the density of states, per eV and atom and averaged over about 0.1 eV, is highest (1.72) at −1.15 eV. It stays above half of that from −2.23 to −0.38 eV, which reaches beyond those 1.5 eV. Within 1.5 eV of the Fermi level it is lowest (0.43) at the upper end of that range.", "The remaining notes are on the crystal's structure and ground state.", "In its magnetic order, a distortion strains the crystal by up to 0.5% and shifts atoms by up to 0.02 Å, which is averaged out in the structure that is given."]}, "run_times": {"this_property": ["Our DFT code, r²SCAN single point with density of states (20 atoms, 144 k-points, 924-point k-mesh for the density of states, spin-polarised): 19 min on 16 vCPUs (AMD EPYC)."]}}